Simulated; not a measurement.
{"formula": "CaY4Cu5", "space_group": "P4/mmm", "property": "optical response and colour of a metal", "method": {"name": "r²SCAN", "program": "dft", "known_error": "In our tests on 21 metals, its reflectance near 633 nm missed the measured one by 4 percentage points in the median, but by 19 to 28 in copper, TiN and AuAl₂, and in an earlier test by 38 in VN."}, "notes": ["The spectrum is that of independent particles, without local fields or spin–orbit coupling. The free electrons' damping isn't calculated, but taken as 0.1 eV. The transitions between bands are smeared by 0.1 eV, and their lifetimes, which would smooth peaks and dips, are left out.", "A reflectance is a flat surface's at normal incidence, and the colour is that of its mirror reflection in daylight. They and ε are means over polarisations. The film is free-standing and has that mean ε, and the sunlight is AM1.5G. The sphere is far smaller than the wavelength, and a value for a range is a mean over photon energy. The dip is the lowest clear local minimum from 390 to 750 nm, and its place is only rough.", "r²SCAN puts the filled d bands of Cu too high, so any transitions from them begin too low, in a true metal by some tenths of an eV.", "The lowest plasmon is taken as the first energy at which ε₁ rises through zero with an ε₂ under 2, or under 5 if that zero is sharp. The strongest peak of energy loss can lie far higher. Over 8 eV ε₁ often grazes zero, so the plasmon can be many eV wide, and another zero could have counted. Its energy hasn't been tested against measurement."], "structure": {"cell": {"a": 3.477, "c": 17.415}, "sites": [["Ca", "1a", 0, 0, 0], ["Y", "2g", 0, 0, 0.2024], ["Y", "2g", 0, 0, 0.4009], ["Cu", "1d", 0.5, 0.5, 0.5], ["Cu", "2h", 0.5, 0.5, 0.1122], ["Cu", "2h", 0.5, 0.5, 0.3009]], "relaxed_in": "r²SCAN", "starting_structure": "a calculated one from the Alexandria database"}, "values": {"unscreened_plasma_energy_of_free_electrons_eV": 4.53, "least_unscreened_plasma_energy_over_polarisations_eV": 3.53, "polarisation_of_plasmon_and_onset": "across c", "lowest_plasmon_eV": 10.25, "interband_onset_eV": null, "reflectance_percent": {"450 nm": 32, "550 nm": 41, "633 nm": 51, "650 nm": 58}, "permittivity_at_633_nm": {"ε1": -3.6, "ε2": 5.1}, "dip_in_reflectance": {"wavelength_nm": 420, "reflectance_percent": 31}, "interband_ε2": {"0.5 eV": 76, "0.75 eV": 51, "1 eV": 27, "1.25 eV": 12, "1.5 eV": 6.9, "2 eV": 5.1, "3 eV": 6.9, "5 eV": 7.4}, "plasmonic_quality_−ε1/ε2_at_633_nm": 0.69, "colour_CIELAB": {"L*": 70, "a*": 3, "b*": 11, "C*": 11}, "sunlight_absorbed_by_an_opaque_piece_percent": 37, "daylight_through_a_10_nm_film_percent": 53, "width_of_hyperbolic_range_eV": 0.0, "absorption_of_a_small_sphere_in_water_um2_per_um3": {"400 to 700 nm": 32, "700 to 1350 nm": 6.0}, "mean_interband_ε2_from_800_to_2500_nm": 31}, "ground_state": {"method": "r²SCAN", "program": "dft", "energy_above_hull_meV_per_atom": 40, "magnetic_order": "none"}, "notes_on_the_results": {"notes": ["The free electrons' plasma energy is 4.53 eV (5.0 across c and 3.5 along c). The plasmon is given for light polarised across c, where the crystal conducts best. That polarisation's ε₁ first rises through zero at 2.55 eV, but with an ε₂ of 6.3 that is too damped to count as a plasmon. The lowest zero that is sharp, or has little loss, is the plasmon at 10.25 eV.", "Up to 8 eV, the mean ε₂ of the transitions between bands has a local peak of 9.9 at 4.3 eV. For light polarised across c, the ε₂ of the transitions between bands is already over 1 at 0.3 eV, the lowest energy that is looked at, so no onset is given. A clear window, in which it stays under 1 just above the plasmon, is looked for only where the plasmon lies under 5 eV.", "At 633 nm, depending on the polarisation, it reflects 50% across c and 54% along c, a contrast of 3 points by the unrounded values.", "Between 0.5 and 5 eV, a small sphere of it in water absorbs with its most prominent peak at 1.96 eV, where its cross-section for each volume is 41 μm² per μm³ and ε is −3.3 + 4.8i for the polarisation that absorbs most. By 5 eV that cross-section has risen further, to 72. The sphere's plasmon needs ε₁ near −3.5 and a small ε₂.", "From 2.46 eV to 2.55 eV, ε₁ is negative for one polarisation and positive for another. But to count as hyperbolic it has to be larger in size than ε₂ in both, and no such range is 0.05 eV wide. Within that stretch it comes nearest at 2.50 eV, where ε is −0.35 + 6.3i across c and 0.37 + 6.1i along c."]}, "run_times": {"this_property": ["r²SCAN single point with independent-particle optics (10 atoms, 324 k-points, 162-point k-mesh for the optics, 164 bands, k·p interpolation between the k-points): 78 s on 4 vCPUs (AMD EPYC)."]}}